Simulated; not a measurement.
{"title": "an adsorbed NbO taking Cl from the terrace, and leaving as NbOCl, on Nb(110) with 4 Cl on the cell's terrace", "sort": "a metal adatom's uptake of a ligand, and its desorption", "process": "chemical etching, by neutral molecules or atoms in a vacuum, with no ions, light or solvent", "equation": "*NbO + *Cl → NbOCl(g)", "notation": "A star marks an atom or group that is bound to the metal, and (g) one molecule in the gas. The adatom is written with every ligand that touches it, whether or not that also touches the terrace.", "surface": "Nb(110), with one Nb adatom as *NbO, and 4 further Cl on the terrace in each cell (3.3 per nm²). A learned potential relaxed 240 arrangements, and DFT 3 of the lowest that have just those ligands on the adatom, a further Cl near it and a whole terrace. The lowest that kept those ligands and the terrace in DFT is used, and another form may be lower.", "series": [{"series": "A metal's adatom takes a ligand from the terrace and desorbs (the element that it takes: Cl; the atoms of that element that it already has: 0; its other ligands, which are O atoms: 1; the atoms of that element on the cell's terrace: 4)", "what_changes": "the metal and its face", "here": "Nb on Nb(110)"}, {"series": "A metal's adatom takes a ligand from the terrace and desorbs (the metal and its face: Nb on Nb(110); the atoms of that element that it already has: 0; its other ligands, which are O atoms: 1; the atoms of that element on the cell's terrace: 4)", "what_changes": "the element that it takes", "here": "Cl"}, {"series": "A metal's adatom takes a ligand from the terrace and desorbs (the metal and its face: Nb on Nb(110); the element that it takes: Cl; its other ligands, which are O atoms: 1; the atoms of that element on the cell's terrace: 4)", "what_changes": "the atoms of that element that it already has", "here": 0}, {"series": "A metal's adatom takes a ligand from the terrace and desorbs (the metal and its face: Nb on Nb(110); the element that it takes: Cl; the atoms of that element that it already has: 0; its other ligands, which are O atoms: 1)", "what_changes": "the atoms of that element on the cell's terrace", "here": 4}], "method": {"slab": "The slab was cut from the bulk crystal, with 4 atomic layers. The lowest 2 are held at the bulk's places. For this record DFT relaxed all but the 32 held atoms of the slab's 70 (Nb₆₅OCl₄), in a periodic cell of 11.41 by 11.41 Å at 109° (1.23 nm²) that is 22.5 Å high.", "dft": "Plane-wave PAW DFT, with a cutoff of 540 eV (around which the plane waves fade out), a 3×3 mesh of k-points centred on Γ, Gaussian smearing of 0.2 eV and a dipole correction. Each gas is one molecule in a box, at the same cutoff. Structures were converged on r²SCAN+rVV10's own forces, to 0.03 eV/Å unless a doubt says otherwise, by our optimiser, in which a learned potential only chooses the next point. Each energy is then a single point with a search for lower electronic states, magnetic ones included. The values in rev-vdW-DF2 and RPBE are such single points on r²SCAN+rVV10's structures, and not those methods' own minima or saddles. RPBE has no dispersion term, so can put a state that dispersion binds, as it does a large adsorbed molecule, far too high.", "search": "Paths were searched with the potential PET-MAD (PET-MAD-S 1.6, learned from r²SCAN without spin), with D3(BJ) added. From 4 choices of reacting atoms it relaxed 385 poses with the bonds half made, tried to climb from 20 of them to saddles, and drove the bonds from 40 other starts, and found 56 paths, repeats included. The choices were of these sorts: with Cl pulled along the terrace; with Cl pulled off the terrace. 4 of the lowest paths were then tried in DFT. Each saddle has a negative curvature in DFT, and was followed down on both sides. A lower path, or another reaction altogether, may exist. Beside those counts, a second search from 52 new starts, with another learned potential, offered DFT two further paths. A further search with the first potential set a terrace's Cl down all around the group, and pulled it in from 8 places where it came to rest. That gave no path, or none that looked clearly better, for DFT to follow. Lastly, a learned potential tried 247 hops, turns and uptakes, in search of a lower route, with any minima that the terrace's symmetry or an exchange of like atoms relates taken as one. DFT sized 2 routes, by a few steps of relaxation at new minima, and across the proposed modes of new saddles. The record gives the best that DFT then followed, with each saddle converged and followed down on both sides. Not every saddle's vibrations were calculated, and at those without, only a few directions were tested for a second negative curvature.", "zero_point_terms": "They are harmonic, from the vibrations of 7 atoms at and around the reacting bonds, with all the others held.", "warnings": "The optimiser's points go through the program's interface for dynamics, which can warn of a trajectory's energy whenever the search jumps to an unrelated structure. A real change of electronic state at a given structure shows against its single point, and is then listed as a doubt."}, "known_errors": ["This sort of step hasn't been checked against measurements. In a related check of 14 measured bonds of H, O, Cl and I atoms to metals, r²SCAN+rVV10 overbound by a mean 12% (28% in the four with a halogen), where RPBE erred by 5%.", "In 25 such steps whose site and path were searched again, from other seeds and harder, the barrier moved by a mean 0.09 eV (16%). It fell by 0.1 to 0.2 eV in four, and rose by 0.1 to 0.5 eV in six. ", "Energies are electronic ones, extrapolated to no smearing, with no zero-point, thermal or entropy terms and no spin–orbit coupling. They hold for this slab and coverage, and the slab's size wasn't varied for this case.", "The adatom stands for one that a step edge, an ion or earlier etching has supplied, and the cost of making it isn't included. Real metals often etch through a thicker reacted layer, or as dimers and trimers, which weren't calculated."], "doubts": ["The leaving molecule has an open shell, for which semilocal DFT without spin–orbit coupling is less sure. That bears only on the energies to the gas."], "reacting_bonds": {"mechanism_searched": "The adatom binds one more Cl, which may also stay bound to the terrace. The path ends at the adsorbed NbOCl, if that has a minimum, and the desorption is then given only as an energy.", "bonds_to_form": ["Nb65–Cl67"], "bonds_free_to_break_or_stay": ["Nb49–Cl67", "Nb50–Cl67", "Nb54–Cl67"]}, "outcome": "Three saddles were found on the path. The step's largest rise is from the surface before the step to the products apart. The barrier's saddle is that of the approach across the terrace, with the new bond's atoms still 4.4 Å apart. The new bond forms over another saddle than the barrier's, which r²SCAN+rVV10 puts at +0.41 eV from the surface before the step. At the path's end the new ligand is on 3 terrace atoms.", "values": [{"quantity": "barrier", "definition": "The energy of saddle 1 less that of the surface before the step. It's the path's largest rise from a minimum to a later saddle.", "eV": {"r²SCAN+rVV10": 0.44, "rev-vdW-DF2": 0.39, "RPBE": 0.34}, "agreement": "The slab's 2 methods with dispersion span 0.05 eV, or 11% of r²SCAN+rVV10's value.", "zero_point_term_to_add_eV": {"r²SCAN+rVV10": -0.01}}, {"quantity": "reverse barrier", "definition": "The energy of saddle 1 less that of the path's end. It's the largest such rise on the way back from the path's end, from a minimum that has the new bond, and before any clearly lower one that lacks it.", "eV": {"r²SCAN+rVV10": 0.4, "rev-vdW-DF2": 0.43, "RPBE": 0.33}, "agreement": "The slab's 2 methods with dispersion span 0.03 eV, or 7% of r²SCAN+rVV10's value.", "zero_point_term_to_add_eV": {"r²SCAN+rVV10": -0.01}}, {"quantity": "largest rise", "definition": "Each method's own largest rise from one state to a later one, between the reactants and the products, among the states that it calculated. In r²SCAN+rVV10 it's from the surface before the step to the products apart.", "eV": {"r²SCAN+rVV10": 5.81, "rev-vdW-DF2": 5.52, "RPBE": 3.94}, "agreement": "The slab's 2 methods with dispersion span 0.29 eV, or 5% of r²SCAN+rVV10's value.", "zero_point_term_to_add_eV": {"r²SCAN+rVV10": -0.05}}, {"quantity": "reaction energy", "definition": "The energy of the products apart less that of the surface before the step. It's negative where the step releases energy. The surface after is the lowest of 3 relaxed forms.", "eV": {"r²SCAN+rVV10": 5.81, "rev-vdW-DF2": 5.49, "RPBE": 3.94}, "agreement": "The slab's 2 methods with dispersion agree on the sign, and span 0.32 eV, or 6% of r²SCAN+rVV10's value. RPBE, without dispersion, has the same sign as r²SCAN+rVV10.", "zero_point_term_to_add_eV": {"r²SCAN+rVV10": -0.05}}, {"quantity": "reaction energy before anything leaves", "definition": "The energy of the path's end less that of the surface before the step. The path's end may not be the adsorbed product's lowest form.", "eV": {"r²SCAN+rVV10": 0.03, "rev-vdW-DF2": -0.04, "RPBE": 0.02}, "agreement": "The slab's 2 methods with dispersion lie on both sides of zero, and span 0.07 eV.", "zero_point_term_to_add_eV": {"r²SCAN+rVV10": 0.0}}, {"quantity": "desorption energy of what leaves", "definition": "The energy of the products apart less that of the path's end. It includes the surface's relaxation afterwards, and no barrier to it was searched for. The path's end may not be the adsorbed product's lowest form.", "eV": {"r²SCAN+rVV10": 5.77, "rev-vdW-DF2": 5.52, "RPBE": 3.93}, "agreement": "The slab's 2 methods with dispersion agree on the sign, and span 0.25 eV, or 4% of r²SCAN+rVV10's value. RPBE, without dispersion, has the same sign as r²SCAN+rVV10.", "zero_point_term_to_add_eV": {"r²SCAN+rVV10": -0.05}}, {"quantity": "reaction energy to the lowest adsorbed product found", "definition": "The energy of the lowest adsorbed product of a separate search, to which no path is given, less that of the surface before the step. In it the adatom is on 4 terrace atoms, and has O at 2.04 Å (on 3 terrace atoms) and Cl at 2.57 Å (on 3 terrace atoms).", "eV": {"r²SCAN+rVV10": -0.11, "rev-vdW-DF2": -0.15, "RPBE": -0.12}, "agreement": "The slab's 2 methods with dispersion agree on the sign, and span 0.04 eV, or 36% of r²SCAN+rVV10's value. RPBE, without dispersion, has the same sign as r²SCAN+rVV10."}, {"quantity": "desorption energy from the lowest adsorbed product found", "definition": "The energy of the products apart less that of this adsorbed product. No barrier to it was searched for.", "eV": {"r²SCAN+rVV10": 5.91, "rev-vdW-DF2": 5.64, "RPBE": 4.06}, "agreement": "The slab's 2 methods with dispersion agree on the sign, and span 0.27 eV, or 5% of r²SCAN+rVV10's value. RPBE, without dispersion, has the same sign as r²SCAN+rVV10."}], "rate_constants": {"about": "log₁₀ of rates in s⁻¹ over one saddle at one site, by harmonic transition-state theory. Each takes its method's energies, and r²SCAN+rVV10's quantum vibrations of the atoms that the zero-point terms cover, with those under 50 cm⁻¹ raised to that. The spread is that of the methods with dispersion. It isn't the whole error, since tunnelling, other paths, anharmonic motion and the other atoms' entropy are left out. None is given where a barrier is too low for the theory, or from a molecule that the method binds by under 3kT. They haven't been checked against measurements, and aren't rates of growth or etching.", "tables": [{"of": "From the surface before the step over saddle 1. The products lie above this saddle, so the whole step can be far slower.", "rates": [{"celsius": 25, "log10_per_second": {"r²SCAN+rVV10": 5.3, "rev-vdW-DF2": 6.0, "RPBE": 6.9}, "spread_in_decades": 0.7}, {"celsius": 250, "log10_per_second": {"r²SCAN+rVV10": 8.4, "rev-vdW-DF2": 8.9, "RPBE": 9.3}, "spread_in_decades": 0.5}, {"celsius": 600, "log10_per_second": {"r²SCAN+rVV10": 10.1, "rev-vdW-DF2": 10.4, "RPBE": 10.7}, "spread_in_decades": 0.3}]}, {"of": "Backwards from the path's end over saddle 1.", "rates": [{"celsius": 25, "log10_per_second": {"r²SCAN+rVV10": 5.9, "rev-vdW-DF2": 5.5, "RPBE": 7.2}, "spread_in_decades": 0.4}, {"celsius": 250, "log10_per_second": {"r²SCAN+rVV10": 8.8, "rev-vdW-DF2": 8.6, "RPBE": 9.5}, "spread_in_decades": 0.2}, {"celsius": 600, "log10_per_second": {"r²SCAN+rVV10": 10.3, "rev-vdW-DF2": 10.2, "RPBE": 10.8}, "spread_in_decades": 0.1}]}]}, "notes": ["In the surface after the step the other adsorbed Cl atoms are in the lowest arrangement that was relaxed for this record, so the energies to the gas include their rearranging.", "In rev-vdW-DF2 the atoms' moments differ much from r²SCAN+rVV10's in the surface before the step, saddle 1 and saddle 2.", "In RPBE the atoms' moments differ much from r²SCAN+rVV10's in the surface before the step, saddle 1 and saddle 2."], "states": {"about": "All of these are r²SCAN+rVV10's, unless a key names another method. An atom's number is its place in the cell, and a bonded neighbour is any atom within about 1.3 times the sum of the covalent radii, which at a saddle can be a mere contact. Energies count from the surface before the step, with any arriving gas far away. An imaginary wavenumber is from DFT's curvature along a direction that the optimiser's model gave, so its size is a lower limit. Atoms' moments are Hirshfeld's. Where a molecule has no bound empty level, its LUMO is a state of its box. A d band's centre is taken from 10 eV below the Fermi level to 5 eV above. The dipole is the whole cell's, and is positive where its positive end is on top.", "in_order": [{"state": "the surface before the step", "is": "a minimum", "energy_eV": 0.0, "lengths_Å": {"Nb65–Cl67": 5.29, "Nb49–Cl67": 4.29, "Nb50–Cl67": 4.9, "Nb54–Cl67": 2.65}, "bonded_neighbours_Å": {"Nb49": "11 Nb at 2.55 to 3.36", "Nb50": "10 Nb at 2.65 to 3.35", "Nb54": "Cl67 2.65, 10 Nb at 2.69 to 3.36", "Nb65": "O66 2.11, Nb49 2.55, Nb64 2.58, Nb52 2.91, Nb61 3.02", "Cl67": "Nb58 2.57, Nb53 2.58, Nb54 2.65"}, "bader_charges_e": {"Nb49": -0.07, "Nb50": -0.1, "Nb54": 0.13, "Nb65": 0.33, "Cl67": -0.74}, "moments_muB": {"cell": 0.73, "Nb49": -0.03, "Nb50": -0.05, "Nb54": 0.0, "Nb65": 0.88, "Cl67": 0.0}, "work_function_eV": 3.97, "d_band_centres_from_the_fermi_level_eV": {"Nb49": 0.77, "Nb50": 0.73, "Nb54": 0.69, "Nb65": 0.5}, "dipole_e_Å": 0.51}, {"state": "the path's start", "is": "a minimum", "energy_eV": 0.0, "lengths_Å": {"Nb65–Cl67": 5.29, "Nb49–Cl67": 4.29, "Nb50–Cl67": 4.9, "Nb54–Cl67": 2.65}}, {"state": "saddle 1", "is": "a saddle", "energy_eV": 0.44, "lengths_Å": {"Nb65–Cl67": 4.4, "Nb49–Cl67": 3.36, "Nb50–Cl67": 4.11, "Nb54–Cl67": 2.5}, "angles_deg": {"Nb49–Cl67–Nb65": 36, "Nb50–Cl67–Nb65": 66, "Nb54–Cl67–Nb65": 104}, "imaginary_wavenumber_per_cm": 93, "bonded_neighbours_Å": {"Nb49": "11 Nb at 2.58 to 3.45", "Nb50": "10 Nb at 2.62 to 3.36", "Nb54": "Cl67 2.50, 10 Nb at 2.69 to 3.45", "Nb65": "O66 2.11, Nb64 2.52, Nb49 2.58, Nb52 2.98, Nb61 3.00", "Cl67": "Nb54 2.50, Nb53 2.53"}, "bader_charges_e": {"Nb49": 0.06, "Nb50": -0.12, "Nb54": 0.18, "Nb65": 0.33, "Cl67": -0.72}, "moments_muB": {"cell": 0.9, "Nb49": 0.0, "Nb50": -0.04, "Nb54": 0.02, "Nb65": 0.91, "Cl67": 0.01}, "work_function_eV": 4.01, "dipole_e_Å": 0.48, "other_bonds_since_the_reactants": "Nb58–Cl70 formed, and Nb58–Cl67 and Nb61–Cl70 parted"}, {"state": "intermediate 1", "is": "a minimum", "energy_eV": 0.16, "lengths_Å": {"Nb65–Cl67": 3.79, "Nb49–Cl67": 2.58, "Nb50–Cl67": 3.41, "Nb54–Cl67": 2.52}, "other_bonds_since_the_reactants": "Nb58–Cl70 formed, and Nb58–Cl67 and Nb61–Cl70 parted"}, {"state": "saddle 2", "is": "a saddle", "energy_eV": 0.18, "lengths_Å": {"Nb65–Cl67": 3.75, "Nb49–Cl67": 2.55, "Nb50–Cl67": 2.95, "Nb54–Cl67": 2.5}, "angles_deg": {"Nb49–Cl67–Nb65": 45, "Nb50–Cl67–Nb65": 89, "Nb54–Cl67–Nb65": 133}, "imaginary_wavenumber_per_cm": 44, "bonded_neighbours_Å": {"Nb49": "Cl67 2.55, 11 Nb at 2.64 to 3.52", "Nb50": "10 Nb at 2.65 to 3.36, Cl67 2.95", "Nb54": "Cl67 2.50, 10 Nb at 2.70 to 3.52", "Nb65": "O66 2.09, Nb64 2.47, Nb49 2.64, Nb61 2.99, Nb52 3.01", "Cl67": "Nb54 2.50, Nb49 2.55, Nb50 2.95, Nb53 3.05"}, "bader_charges_e": {"Nb49": 0.22, "Nb50": 0.02, "Nb54": 0.13, "Nb65": 0.37, "Cl67": -0.75}, "moments_muB": {"cell": 0.62, "Nb49": -0.02, "Nb50": -0.04, "Nb54": 0.01, "Nb65": 0.74, "Cl67": 0.01}, "work_function_eV": 3.92, "dipole_e_Å": 0.54, "other_bonds_since_the_reactants": "Nb58–Cl67 parted"}, {"state": "intermediate 2", "is": "a minimum", "energy_eV": 0.17, "lengths_Å": {"Nb65–Cl67": 3.71, "Nb49–Cl67": 2.57, "Nb50–Cl67": 2.71, "Nb54–Cl67": 2.52}, "other_bonds_since_the_reactants": "Nb53–Cl67 and Nb58–Cl67 parted"}, {"state": "saddle 3", "is": "a saddle", "energy_eV": 0.41, "lengths_Å": {"Nb65–Cl67": 2.74, "Nb49–Cl67": 2.6, "Nb50–Cl67": 2.71, "Nb54–Cl67": 3.29}, "angles_deg": {"Nb49–Cl67–Nb65": 55, "Nb50–Cl67–Nb65": 109, "Nb54–Cl67–Nb65": 121}, "imaginary_wavenumber_per_cm": 70, "bonded_neighbours_Å": {"Nb49": "11 Nb at 2.49 to 3.36, Cl67 2.60", "Nb50": "10 Nb at 2.66 to 3.40, Cl67 2.71", "Nb54": "10 Nb at 2.73 to 3.36", "Nb65": "O66 2.10, Nb49 2.49, Nb64 2.64, Nb52 2.91, Nb61 3.02, Cl67 2.74", "Cl67": "Nb49 2.60, Nb50 2.71, Nb65 2.74"}, "bader_charges_e": {"Nb49": 0.19, "Nb50": 0.1, "Nb54": -0.03, "Nb65": 0.52, "Cl67": -0.76}, "moments_muB": {"cell": 0.44, "Nb49": -0.04, "Nb50": -0.02, "Nb54": 0.02, "Nb65": 0.43, "Cl67": 0.01}, "work_function_eV": 4.01, "dipole_e_Å": 0.48, "other_bonds_since_the_reactants": "Nb53–Cl67 and Nb58–Cl67 parted"}, {"state": "the path's end", "is": "a minimum", "energy_eV": 0.03, "lengths_Å": {"Nb65–Cl67": 2.59, "Nb49–Cl67": 2.7, "Nb50–Cl67": 2.7, "Nb54–Cl67": 4.36}, "bonded_neighbours_Å": {"Nb49": "11 Nb at 2.60 to 3.40, Cl67 2.70", "Nb50": "10 Nb at 2.63 to 3.40, Cl67 2.70", "Nb54": "10 Nb at 2.73 to 3.40", "Nb65": "O66 2.07, Nb64 2.49, Nb49 2.60, Nb52 2.92, Nb61 3.11, Cl67 2.59", "Cl67": "Nb65 2.59, Nb61 2.64, Nb49 2.70, Nb50 2.70"}, "bader_charges_e": {"Nb49": 0.15, "Nb50": 0.03, "Nb54": -0.11, "Nb65": 0.54, "Cl67": -0.78}, "moments_muB": {"cell": 0.22, "Nb49": -0.02, "Nb50": -0.01, "Nb54": 0.01, "Nb65": 0.22, "Cl67": 0.01}, "work_function_eV": 3.96, "dipole_e_Å": 0.51, "other_bonds_since_the_reactants": "Nb58–Cl70 and Nb61–Cl67 formed, and Nb53–Cl67, Nb58–Cl67 and Nb61–Cl70 parted"}, {"state": "the surface after the step", "is": "a minimum", "bonded_neighbours_Å": {"Nb49": "10 Nb at 2.73 to 3.28", "Nb50": "10 Nb at 2.78 to 3.36", "Nb54": "Cl69 2.72, 10 Nb at 2.77 to 3.31"}, "bader_charges_e": {"Nb49": -0.1, "Nb50": -0.12, "Nb54": 0.11}, "work_function_eV": 4.45, "dipole_e_Å": 0.18}, {"state": "the leaving gas", "is": "a molecule of NbOCl", "lengths_Å": {"Nb65–Cl67": 2.31}, "bonded_neighbours_Å": {"Nb65": "O66 1.69, Cl67 2.31", "Cl67": "Nb65 2.31"}, "bader_charges_e": {"Nb65": 1.51, "Cl67": -0.63}, "moments_muB": {"molecule": 2.0, "Nb65": 2.0}, "homo_lumo_gap_eV": {"r²SCAN+rVV10": 1.45}}]}, "structures": {"about": "Positions in Å of the reacting groups and the atoms that hold them, with the vacuum along +z. The minima and saddles are r²SCAN+rVV10's. The slab is periodic in its plane, so two bonded atoms may be printed a cell apart.", "the path's start": "Nb49 3.80 5.34 12.82; Nb50 2.82 8.08 12.91; Nb52 4.82 2.64 12.96; Nb53 6.66 5.28 12.97; Nb54 5.68 8.12 12.94; Nb58 8.60 8.20 12.98; Nb61 0.91 5.33 13.01; Nb63 2.89 0.13 13.05; Nb64 1.83 2.73 12.76; Nb65 2.93 3.94 14.76; O66 3.25 1.92 14.23; Cl67 7.22 7.02 14.79", "saddle 1": "Nb49 3.77 5.33 12.92; Nb50 2.81 8.12 12.92; Nb52 4.77 2.66 12.97; Nb53 6.74 5.25 12.94; Nb54 5.74 8.17 12.94; Nb58 8.61 8.17 12.95; Nb61 0.89 5.36 12.96; Nb63 2.88 0.12 13.03; Nb64 1.80 2.73 12.74; Nb65 2.74 3.86 14.78; O66 3.22 1.89 14.21; Cl67 6.10 6.69 14.92", "saddle 2": "Nb49 3.74 5.28 12.99; Nb50 2.83 8.10 12.95; Nb52 4.74 2.67 12.99; Nb53 6.70 5.33 12.92; Nb54 5.79 8.15 12.92; Nb58 8.58 8.14 12.93; Nb61 0.87 5.37 13.00; Nb63 2.88 0.11 13.03; Nb64 1.78 2.70 12.73; Nb65 2.60 3.75 14.82; O66 3.21 1.84 14.22; Cl67 4.76 6.81 14.76", "saddle 3": "Nb49 3.81 5.34 12.83; Nb50 2.79 8.11 12.98; Nb52 4.79 2.66 12.99; Nb53 6.75 5.32 12.89; Nb54 5.75 8.08 12.95; Nb58 8.57 8.14 12.91; Nb61 0.86 5.31 12.97; Nb63 2.87 0.17 13.08; Nb64 1.80 2.73 12.76; Nb65 2.94 4.03 14.75; O66 3.19 2.01 14.27; Cl67 3.69 6.64 15.08", "the path's end": "Nb49 3.82 5.30 12.92; Nb50 2.86 8.11 12.96; Nb52 4.79 2.64 12.97; Nb53 6.68 5.34 12.87; Nb54 5.75 8.10 12.88; Nb58 8.55 8.17 12.94; Nb61 0.84 5.37 12.97; Nb63 2.87 0.11 13.03; Nb64 1.79 2.72 12.76; Nb65 2.80 3.79 14.78; O66 3.23 1.84 14.23; Cl67 2.33 6.33 14.92"}, "run_times": ["search for an adatom's site with the learned potential PET-MAD and D3(BJ), 2 runs (70 atoms): 415 to 464 s each on 16 vCPUs (AMD EPYC).", "r²SCAN+rVV10 relaxation, with the learned potential PET-MAD choosing the steps, 4 runs (67 to 70 atoms): 202 to 309 s each on 16 vCPUs (AMD EPYC).", "r²SCAN+rVV10 single point, with a search for lower electronic states, 4 runs (67 to 70 atoms): 1,035 to 2,523 s each on 16 vCPUs (AMD EPYC, Intel Xeon).", "r²SCAN+rVV10 relaxations of a molecule in the DFT code, from several shapes and spins (3 atoms): 824 s on 8 vCPUs (AMD EPYC).", "starts for a second search with the learned potential PET-MAD and D3(BJ), 2 runs (70 atoms): 132 to 245 s each on 8 vCPUs (AMD EPYC, Intel Xeon).", "searches for saddles and their ends with a learned potential, and not DFT, 7 runs (70 atoms): 15 to 124 s each on one shared H100.", "single points on a second search's paths with the learned potential PET-MAD and D3(BJ), 2 runs (70 atoms): 56 to 101 s each on 4 vCPUs (AMD EPYC, Intel Xeon).", "search for the step's paths with the learned potential PET-MAD and D3(BJ), 2 runs (70 atoms): 521 to 892 s each on 16 vCPUs (AMD EPYC, Intel Xeon).", "r²SCAN+rVV10 relaxation, with the learned potential PET-MAD choosing the steps, 9 runs (67 to 70 atoms): 354 to 1,345 s each on 32 vCPUs (AMD EPYC, AMD EPYC 9755, Intel Xeon).", "r²SCAN+rVV10 single point, with a search for lower electronic states, 16 runs (67 to 70 atoms): 348 to 1,102 s each on 32 vCPUs (AMD EPYC, AMD EPYC 9755, Intel Xeon, Intel Xeon 6975P-C, Intel Xeon Platinum 8259CL, Intel Xeon Platinum 8488C).", "r²SCAN+rVV10 search for saddles and their ends in the DFT code, with the learned potential PET-MAD choosing the steps, 2 runs (70 atoms): 3,585 to 7,536 s each on 32 vCPUs (AMD EPYC, Intel Xeon 6975P-C).", "relaxations with the learned potential PET-MAD and D3(BJ) (67 atoms): 356 s on 8 vCPUs (AMD EPYC).", "r²SCAN+rVV10 relaxation of a molecule in the DFT code, with the learned potential PET-MAD choosing the steps, 2 runs (3 atoms): 119 to 235 s each on 8 vCPUs (Intel Xeon).", "r²SCAN+rVV10 single point of a molecule in the DFT code, with a search for lower electronic states, 2 runs (3 atoms): 87 to 132 s each on 8 vCPUs (AMD EPYC, Intel Xeon).", "rev-vdW-DF2 single point of a molecule in the DFT code, with a search for lower electronic states (3 atoms): 63 s on 8 vCPUs (AMD EPYC).", "RPBE single point of a molecule in the DFT code, with a search for lower electronic states (3 atoms): 22 s on 8 vCPUs (AMD EPYC).", "rev-vdW-DF2 single point, with a search for lower electronic states (70 atoms): 231 s on 32 vCPUs (AMD EPYC).", "RPBE single point, with a search for lower electronic states (70 atoms): 240 s on 32 vCPUs (AMD EPYC).", "rev-vdW-DF2 single points on 3 structures in the DFT code, with a search for lower electronic states (70 atoms): 1,181 s on 16 vCPUs (AMD EPYC).", "RPBE single points on 3 structures in the DFT code, with a search for lower electronic states (70 atoms): 1,057 s on 16 vCPUs (Intel Xeon).", "r²SCAN+rVV10 force constants by finite differences in the DFT code, 3 runs (67 to 70 atoms): 768 to 1,918 s each on 16 vCPUs (AMD EPYC, Intel Xeon).", "r²SCAN+rVV10 force constants by finite differences in the DFT code (3 atoms): 174 s on 8 vCPUs (Intel Xeon).", "r²SCAN+rVV10 force constants by finite differences in the DFT code, 4 runs (70 atoms): 2,093 to 4,936 s each on 32 vCPUs (AMD EPYC, AMD EPYC 9755, Intel Xeon 6975P-C).", "search for paths from an adatom's other sides with the learned potential PET-MAD and D3(BJ) (70 atoms): 753 s on 16 vCPUs (Intel Xeon).", "rev-vdW-DF2 single point, with a search for lower electronic states (70 atoms): 417 s on 16 vCPUs (AMD EPYC).", "RPBE single point, with a search for lower electronic states (70 atoms): 419 s on 16 vCPUs (AMD EPYC).", "relaxations with a learned potential, and not DFT (70 atoms): 1 s on one shared H100.", "r²SCAN+rVV10 rough relaxation of a proposed saddle across its mode in the DFT code, with the learned potential PET-MAD choosing the steps, 5 runs (70 atoms): 507 to 720 s each on 32 vCPUs (AMD EPYC 9755).", "r²SCAN+rVV10 rough relaxation of a proposed minimum in the DFT code, with the learned potential PET-MAD choosing the steps, 3 runs (70 atoms): 583 to 723 s each on 32 vCPUs (AMD EPYC 9755).", "rev-vdW-DF2 single points on 5 structures in the DFT code, with a search for lower electronic states (70 atoms): 1,616 s on 32 vCPUs (AMD EPYC 9755).", "RPBE single points on 5 structures in the DFT code, with a search for lower electronic states (70 atoms): 1,978 s on 32 vCPUs (Intel Xeon 6975P-C)."]}